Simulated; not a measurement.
{"formula": "CaP2S6", "space_group": "C2/c", "property": "band gap under pressure", "method": {"name": "r²SCAN, from cells of slightly less and more volume with the shape and atoms relaxed, at 0 K", "program": "dft", "known_error": "In our tests of r²SCAN on nine mostly stiff crystals without moments, the gap's dE/d ln V was on average 1.0 eV from the measured one and its dE/dP 7 meV per GPa, though a soft crystal's error per GPa can be many times that."}, "notes": ["The remaining notes are on the crystal's structure and ground state.", "The gap in r²SCAN is typically 20 to 30% too narrow, by our tests."], "structure": {"cell": {"a": 12.207, "b": 12.173, "c": 5.93, "beta": 103.18}, "sites": [["Ca", "4e", 0, 0.1313, 0.25], ["P", "8f", 0.21, 0.4216, 0.2524], ["S", "8f", 0.1209, 0.0803, 0.6998], ["S", "8f", 0.134, 0.2908, 0.0971], ["S", "8f", 0.1469, 0.434, 0.5568]], "relaxed_in": "r²SCAN", "starting_structure": "a calculated one from the Alexandria database"}, "values": {"gap_slope_with_pressure_meV_per_GPa": -86.1, "gap_slope_with_log_volume_eV": 2.16, "least_direct_gap_slope_with_log_volume_eV": 2.3, "hydrostatic_bulk_modulus_GPa": 25.1}, "ground_state": {"method": "r²SCAN", "program": "dft", "energy_above_hull_meV_per_atom": 90, "band_gap_eV": 2.43, "magnetic_order": "none"}, "notes_on_the_results": {"notes": ["With 2% less and more volume (steps of 0.02 in ln V), and the shape and atoms relaxed, the pressure changes by +0.53 and −0.47 GPa, which is a bulk modulus of 25.1 GPa. Each 1% of volume changes a by 0.38%, b by 0.33% and c by 0.35%, and the angles too.", "The r²SCAN gap changes by −45 meV when squeezed and by +42 meV when stretched, so dE/d ln V is 2.16 eV and dE/dP is −86.1 meV per GPa.", "The least direct gap changes by −45 meV when squeezed and by +47 meV when stretched, so its dE/d ln V is 2.30 eV and its dE/dP is −91.7 meV per GPa."]}, "run_times": {"this_property": ["r²SCAN relaxation in a fixed cell, 9 runs (18 atoms, 90 k-points): from 13 s (3 steps) to 25 s (6 steps) on 16 vCPUs, summing to 2.8 min.", "r²SCAN single point with band energies, 3 runs (18 atoms, 24 k-points, bands at 36 k-points): 6 to 10 s each on 16 vCPUs (AMD EPYC), summing to 24 s.", "Together these used 51 vCPU-minutes."]}}